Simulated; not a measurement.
{"formula": "GeO2", "space_group": "Pbcn", "property": "point defect", "of": {"defect": "interstitial O"}, "method": {"name": "DD-RSH-CAM supercell at one k-point, with the atoms held where r²SCAN left them after a search in PBEsol, and corrected for its size", "program": "VASP 6.6.1, with our DFT code for the band gap and the permittivities, and pydefect 0.10.1 for the correction", "known_error": "This sort of defect wasn't checked systematically, but donors' levels deeper than 0.1 eV were 0.4 eV from measured ones on average, and anion vacancies' 0.2 eV."}, "notes": ["Charges from +2 to −2 were calculated, in a supercell of 96 atoms whose images lie 10.1 Å apart. There, at one mean-value k-point, away from Γ, VASP relaxed 19 defect structures with PBEsol, and then, with r²SCAN, the best at each charge that the defect held. A relaxation stops, often at its first step in the second functional, once it is predicted to gain under 4 meV more in the first or 8 meV in the second, and that gain is counted. One that runs out of steps may have up to 50 meV left. The size correction (after Kumagai and Oba) uses a static permittivity of 12.0 to 13.7 by axis.", "Each charge's spin was chosen in PBEsol, at a k-point that splits degenerate levels, so a higher one may be the true one. Only the nearest neighbours are listed, so longer bonds may be left out.", "In our tests on nine oxides of Zn, Cd or main-group metals, DD-RSH-CAM's gap was always wider than the measured one, by 0.7 eV on average. So this gap may be too wide, and levels may lie nearer one edge or both than is given.", "The remaining notes are on the crystal's structure and ground state.", "The gap in r²SCAN is typically 20 to 30% too narrow, by our tests."], "caution": "Some of these results are doubtful; see the notes after them.", "values": {"host_band_gap_eV": 5.25, "stable_charges": [1, 0], "further_charges_may_be_stable": true, "transition_levels": [{"charges": "+1/0", "above_valence_band_eV": 2.26, "below_conduction_band_eV": 2.99}]}, "structure": {"cell": {"a": 4.31, "b": 5.326, "c": 4.771}, "sites": [["Ge", "4c", 0, 0.1578, 0.25], ["O", "8d", 0.2319, 0.1133, 0.5794]], "relaxed_in": "r²SCAN", "starting_structure": "a calculated one from the Materials Project"}, "ground_state": {"method": "r²SCAN", "program": "our DFT code", "energy_above_hull_meV_per_atom": 36, "magnetic_order": "none"}, "notes_on_the_results": {"notes": ["VASP then ran DD-RSH-CAM on five of the defect's structures and on the perfect cell, with the atoms held. Those are the states that were stable in r²SCAN or might become so, and the hybrid hasn't tested any other charge. The valence-band top is the perfect cell's highest level, moved by r²SCAN's step from its k-point to the true top, and the gap of 5.2 eV is DD-RSH-CAM's by our DFT code. DD-RSH-CAM's share of exact exchange falls from 100% at short range to 24% at long range, which is the inverse of the crystal's electronic permittivity, and is half way between at 0.3 Å.", "The study in r²SCAN has these doubts. At a charge of +2, but for the move of the valence-band top to HSE06's, holes are bound hardly more deeply than in the perfect crystal, if at all, and may lie on the host. So that charge isn't counted. Whether a charge more positive than +1 is stable isn't known, since that turns on an energy that this method can't give. The hybrid ran only on its structures, so a level beside a charge of +2 isn't settled here either.", "As the Fermi level rises through the gap, the defect's charge goes from +1 to 0. (+1/0) lies 2.26 eV above the valence-band top and 2.99 eV below the conduction-band bottom. No negative state was found to be stable in the gap (though the crossing (0/−2) lies only 0.38 eV inside the conduction band).", "Counting from the valence-band top, the study from r²SCAN's energies, in HSE06's gap of 4.0 eV, has (+2/+1) at 0.53 eV; (+1/0) at 1.59 eV. That puts (+2/+1) 3.45 eV and (+1/0) 2.39 eV below HSE06's conduction-band bottom. Not all of that study's levels are settled.", "At a charge of 0, it has 1 O at 1.41 Å. At a charge of +1, with one unpaired electron and 56% of the atoms' spin on one O, it has 1 O at 1.34 Å.", "At a charge of +2, DD-RSH-CAM leaves a force of 3.1 eV/Å, net of any in the perfect cell, on an atom of a localised state that misses being stable by 0.05 eV, so that state might gain up to some tenths of an eV by relaxing.", "The remaining notes are on the crystal's structure and ground state.", "The crystal lies 36 meV per atom above another structure of this formula, one from the Materials Project in space group P4_2/mnm."]}, "run_times": {"this_property": ["Our DFT code, r²SCAN DFPT permittivity and Born charges with their ground state (12 atoms, 150 k-points, further k-points of its own for the field's response): 17 s on 16 vCPUs (AMD EPYC).", "Our DFT code, RPA@r²SCAN dielectric matrix at one q-point with its ground state (12 atoms, 4 k-points, 983 empty bands, 150 eV screening cutoff): 16 s on 16 vCPUs (AMD EPYC).", "Our DFT code, DD-RSH-CAM single point (12 atoms, 108 k-points): 31 s on 16 vCPUs (AMD EPYC).", "Our DFT code, r²SCAN single point (12 atoms, 96 k-points): 5 s on 4 vCPUs (AMD EPYC).", "Our DFT code, HSE06 single point (12 atoms, 108 k-points): 21 s on 16 vCPUs (AMD EPYC).", "Our DFT code, r²SCAN single point with band energies (12 atoms, 216 k-points, bands at 4 k-points): 8 s on 4 vCPUs (AMD EPYC).", "Our DFT code, r²SCAN DFPT Γ-point phonons, permittivity and Born charges with their ground state (12 atoms, 150 k-points, further k-points of its own for the field's response): 25 s on 16 vCPUs (AMD EPYC).", "pydefect, finite-size charge corrections, 21 runs: 2 to 4 s each on 4 vCPUs, summing to 55 s.", "Its runs, timed or not, include those on the perfect crystal, and the semilocal search for the defect's structures."]}}